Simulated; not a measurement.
{"material": "Mo(110) on NbO(110) (niobium monoxide structure)", "family": "metal films on metallic oxides", "design": {"metal": "Mo(110)", "substrate": "NbO(110)"}, "interface": "Mo(110) on NbO(110) (niobium monoxide structure)", "metal_structure": "bcc", "model": "A clean film on a clean face, at 0 K. It is strained to a common cell with at least six of its atoms to a layer, and never to a smaller one or a multiple of that, even where the two lattices match, so it usually meets the face at many different sites. The work of adhesion is the work to part them, or twice the metal's surface energy if that is less. The contact angle follows from it by the Young–Dupré equation.", "method": "r²SCAN+rVV10 with PAW at 450 eV, in the DFT code. The learned potential PET-MAD searched for the face's reconstruction and the film's placing, and DFT relaxed the lowest that it found, with the ceramic's lower half held and the film's outer layers rigid. There is no dipole correction. Each material's crystal and surface energy, and an insulator's band edges, were calculated once beforehand, and aren't among this design's timed runs.", "check_against_measurements": {"summary": "No measurement of wetting was found for these crystals, so the values are unchecked. On insulating oxides and halides, the same method's changes were 0.73 J/m² off, against 0.84 for predicting none.", "properties": {}}, "caution": "Some of these results are doubtful; see the notes after them.", "work_of_adhesion_J_per_m2": 3.68, "work_to_part_J_per_m2": 3.68, "work_to_part_before_sides_relax_J_per_m2": 4.31, "work_to_part_by_PET_MAD_J_per_m2": 3.05, "given_back_as_sides_relax_J_per_m2": {"film": 0.42, "ceramic": 0.21}, "contact_angle_degrees": 85, "metal_surface_energy_J_per_m2": 3.37, "ceramic_surface_energy_mean_of_both_faces_J_per_m2": 2.82, "first_layer_above_highest_ceramic_atom_angstrom": 1.79, "first_layer_to_nearest_ceramic_atom": {"Mo–Nb": {"least_angstrom": 2.45, "mean_angstrom": 2.86, "film_atoms": 14, "film_atoms_near_the_least": 7, "near_means_within_angstrom": 0.35}, "Mo–O": {"least_angstrom": 2.03, "mean_angstrom": 2.78, "film_atoms": 14, "film_atoms_near_the_least": 7, "near_means_within_angstrom": 0.35}}, "in_the_top_angstrom_of_a_cell_of_the_bare_face": "1 Nb and 1 O", "area_angstrom2": 100.2, "film_principal_strains": [0.061, -0.0347], "angle_as_laid_between_film_shortest_in_plane_bond_and_face_shortest_repeat_degrees": 49.7, "k_mesh": [3, 3, 1], "crystals": ["NbO is indexed in Pm-3m, with a = 4.208 Å, as DFT relaxed it. It started from the Crystallography Open Database's entry 1010410, which PET-MAD relaxed first."], "structure_relaxed_by_PET_MAD": {"cell_angstrom": [[-5.952, 8.417, 0.0], [-5.952, -8.417, 0.0], [0.0, 0.0, 26.954]], "elements": ["Nb", "Nb", "Nb", "Nb", "Nb", "Nb", "Nb", "Nb", "O", "O", "O", "O", "O", "O", "O", "O", "Nb", "Nb", "Nb", "Nb", "O", "O", "O", "O", "Nb", "Nb", "Nb", "Nb", "Nb", "Nb", "Nb", "Nb", "O", "O", "O", "O", "O", "O", "O", "O", "Nb", "Nb", "Nb", "Nb", "O", "O", "O", "O", "Nb", "Nb", "Nb", "Nb", "Nb", "Nb", "Nb", "Nb", "O", "O", "O", "O", "O", "O", "O", "O", "Nb", "Nb", "Nb", "Nb", "O", "O", "O", "O", "Mo", "Mo", "Mo", "Mo", "Mo", "Mo", "Mo", "Mo", "Mo", "Mo", "Mo", "Mo", "Mo", "Mo", "Mo", "Mo", "Mo", "Mo", "Mo", "Mo", "Mo", "Mo", "Mo", "Mo", "Mo", "Mo", "Mo", "Mo", "Mo", "Mo", "Mo", "Mo", "Mo", "Mo", "Mo", "Mo", "Mo", "Mo", "Mo", "Mo", "Mo", "Mo", "Mo", "Mo", "Mo", "Mo", "Mo", "Mo", "Mo", "Mo", "Mo", "Mo", "Mo", "Mo", "Mo", "Mo"], "positions_angstrom": [[-4.476, 6.312, 5.609], [-4.476, 2.104, 5.609], [-4.476, -6.314, 5.609], [-4.476, -2.105, 5.609], [-7.428, -2.103, 5.612], [-7.428, -6.312, 5.612], [-7.428, 2.105, 5.612], [-7.428, 6.314, 5.612], [-7.453, -4.209, 5.503], [-1.502, -0.0, 5.503], [-7.453, -0.0, 5.503], [-7.453, 4.208, 5.503], [-4.45, 4.208, 5.5], [-4.45, -0.001, 5.5], [-10.401, -0.001, 5.5], [-4.45, -4.209, 5.5], [-2.976, 4.207, 6.93], [-2.976, -0.001, 6.93], [-8.928, -0.001, 6.93], [-8.928, 4.207, 6.93], [-5.951, -2.105, 7.029], [-5.951, -6.314, 7.029], [-5.951, 2.103, 7.029], [-5.951, 6.312, 7.029], [-7.44, -2.104, 8.488], [-1.488, 2.104, 8.488], [-7.44, 2.104, 8.488], [-1.488, -2.104, 8.488], [-4.464, 6.313, 8.488], [-4.464, 2.104, 8.488], [-4.464, -6.313, 8.488], [-4.464, -2.104, 8.488], [-4.464, 4.208, 8.488], [-4.464, -0.0, 8.488], [-10.416, -0.0, 8.488], [-4.464, -4.208, 8.488], [-7.44, -4.208, 8.488], [-1.488, -0.0, 8.488], [-7.44, 0.0, 8.488], [-7.44, 4.208, 8.488], [-5.952, -4.126, 9.972], [0.003, -0.101, 9.972], [-5.951, -0.087, 9.977], [-5.949, 4.296, 9.973], [-8.898, -2.103, 9.973], [-2.967, 2.103, 9.986], [-8.934, 2.1, 10.09], [-3.013, -2.102, 9.958], [-10.452, -2.111, 11.442], [-4.378, 2.086, 11.59], [-10.387, 2.127, 11.783], [-4.53, -2.101, 11.485], [-7.376, -2.123, 11.504], [-1.561, 2.114, 11.598], [-7.461, 2.101, 11.739], [-1.456, -2.096, 11.394], [-7.414, -4.216, 11.435], [-1.422, 0.015, 11.458], [-7.336, -0.013, 11.499], [-7.393, 4.211, 11.434], [-4.524, 4.195, 11.457], [-4.486, -0.008, 11.429], [-10.489, 0.003, 11.459], [-4.546, -4.196, 11.469], [-2.963, 4.213, 12.854], [-2.983, -0.028, 12.846], [-8.938, 0.021, 12.814], [-8.915, 4.174, 12.842], [-5.944, -2.143, 13.01], [-6.08, -6.248, 13.13], [-5.798, 2.054, 13.06], [-5.983, 6.285, 12.766], [-12.727, 8.651, 14.916], [-10.559, 6.783, 14.659], [-8.456, 5.094, 15.048], [-12.47, 11.623, 14.74], [-13.173, 5.627, 14.666], [-11.03, 3.686, 14.827], [-8.902, 2.001, 14.688], [-15.81, 4.412, 15.132], [-13.625, 2.513, 14.599], [-11.334, 0.82, 14.753], [-15.292, 7.311, 14.965], [-10.219, 9.936, 14.615], [-13.921, -0.441, 15.102], [-11.845, -2.213, 14.747], [-12.533, 10.12, 16.947], [-10.382, 8.303, 16.937], [-8.258, 6.504, 17.123], [-6.172, 4.697, 17.061], [-12.912, 7.102, 16.95], [-10.848, 5.301, 16.949], [-8.721, 3.481, 17.028], [-15.491, 5.915, 17.113], [-13.36, 4.107, 16.932], [-11.246, 2.286, 16.942], [-9.111, 0.504, 17.018], [-15.924, 2.848, 17.051], [-13.795, 1.139, 17.032], [-11.629, -0.707, 17.037], [-12.73, 8.606, 19.231], [-10.605, 6.802, 19.231], [-8.479, 4.998, 19.231], [-12.305, 11.612, 19.231], [-13.155, 5.6, 19.231], [-11.03, 3.796, 19.231], [-8.904, 1.992, 19.231], [-15.706, 4.397, 19.231], [-13.58, 2.593, 19.231], [-11.455, 0.79, 19.231], [-15.281, 7.403, 19.231], [-10.18, 9.808, 19.231], [-14.006, -0.413, 19.231], [-11.88, -2.216, 19.231], [-12.518, 10.108, 21.454], [-10.392, 8.305, 21.454], [-8.266, 6.501, 21.454], [-6.141, 4.698, 21.454], [-12.943, 7.102, 21.454], [-10.817, 5.299, 21.454], [-8.692, 3.495, 21.454], [-15.494, 5.9, 21.454], [-13.368, 4.096, 21.454], [-11.242, 2.293, 21.454], [-9.117, 0.489, 21.454], [-15.919, 2.894, 21.454], [-13.793, 1.09, 21.454], [-11.667, -0.713, 21.454]]}, "structure_relaxed_by_DFT": {"cell_angstrom": [[-5.952, 8.417, 0.0], [-5.952, -8.417, 0.0], [0.0, 0.0, 26.954]], "elements": ["Nb", "Nb", "Nb", "Nb", "Nb", "Nb", "Nb", "Nb", "O", "O", "O", "O", "O", "O", "O", "O", "Nb", "Nb", "Nb", "Nb", "O", "O", "O", "O", "Nb", "Nb", "Nb", "Nb", "Nb", "Nb", "Nb", "Nb", "O", "O", "O", "O", "O", "O", "O", "O", "Nb", "Nb", "Nb", "Nb", "O", "O", "O", "O", "Nb", "Nb", "Nb", "Nb", "Nb", "Nb", "Nb", "Nb", "O", "O", "O", "O", "O", "O", "O", "O", "Nb", "Nb", "Nb", "Nb", "O", "O", "O", "O", "Mo", "Mo", "Mo", "Mo", "Mo", "Mo", "Mo", "Mo", "Mo", "Mo", "Mo", "Mo", "Mo", "Mo", "Mo", "Mo", "Mo", "Mo", "Mo", "Mo", "Mo", "Mo", "Mo", "Mo", "Mo", "Mo", "Mo", "Mo", "Mo", "Mo", "Mo", "Mo", "Mo", "Mo", "Mo", "Mo", "Mo", "Mo", "Mo", "Mo", "Mo", "Mo", "Mo", "Mo", "Mo", "Mo", "Mo", "Mo", "Mo", "Mo", "Mo", "Mo", "Mo", "Mo", "Mo", "Mo"], "positions_angstrom": [[-4.476, 6.312, 5.609], [-4.476, 2.104, 5.609], [-4.476, -6.314, 5.609], [-4.476, -2.105, 5.609], [-7.428, -2.103, 5.612], [-7.428, -6.312, 5.612], [-7.428, 2.105, 5.612], [-7.428, 6.314, 5.612], [-7.453, -4.209, 5.503], [-1.502, -0.0, 5.503], [-7.453, -0.0, 5.503], [-7.453, 4.208, 5.503], [-4.45, 4.208, 5.5], [-4.45, -0.001, 5.5], [-10.401, -0.001, 5.5], [-4.45, -4.209, 5.5], [-2.976, 4.207, 6.93], [-2.976, -0.001, 6.93], [-8.928, -0.001, 6.93], [-8.928, 4.207, 6.93], [-5.951, -2.105, 7.029], [-5.951, -6.314, 7.029], [-5.951, 2.103, 7.029], [-5.951, 6.312, 7.029], [-7.44, -2.104, 8.488], [-1.488, 2.104, 8.488], [-7.44, 2.104, 8.488], [-1.488, -2.104, 8.488], [-4.464, 6.313, 8.488], [-4.464, 2.104, 8.488], [-4.464, -6.313, 8.488], [-4.464, -2.104, 8.488], [-4.464, 4.208, 8.488], [-4.464, 0.0, 8.488], [-10.416, 0.0, 8.488], [-4.464, -4.208, 8.488], [-7.44, -4.208, 8.488], [-1.488, 0.0, 8.488], [-7.44, 0.0, 8.488], [-7.44, 4.208, 8.488], [-5.959, -4.213, 9.961], [-0.009, -0.0, 9.955], [-5.945, 0.0, 9.962], [-5.946, 4.201, 9.956], [-8.896, -2.097, 9.965], [-2.972, 2.103, 9.946], [-8.931, 2.098, 10.029], [-3.003, -2.116, 9.96], [-10.373, -2.125, 11.492], [-4.432, 2.082, 11.497], [-10.449, 2.111, 11.692], [-4.452, -2.088, 11.545], [-7.444, -2.13, 11.567], [-1.52, 2.12, 11.506], [-7.415, 2.101, 11.653], [-1.526, -2.089, 11.489], [-7.39, -4.214, 11.425], [-1.449, 0.021, 11.426], [-7.328, -0.017, 11.506], [-7.368, 4.204, 11.431], [-4.498, 4.187, 11.422], [-4.51, -0.011, 11.419], [-10.505, 0.0, 11.44], [-4.562, -4.192, 11.477], [-2.96, 4.196, 12.843], [-2.989, 0.018, 12.839], [-8.955, 0.023, 12.748], [-8.911, 4.17, 12.762], [-5.945, -2.131, 12.963], [-6.08, -6.332, 13.023], [-5.81, 2.126, 12.976], [-5.958, 6.284, 12.709], [-12.733, 8.653, 14.914], [-10.593, 6.833, 14.655], [-8.493, 5.148, 14.977], [-12.5, 11.622, 14.741], [-13.144, 5.608, 14.668], [-11.051, 3.745, 14.874], [-8.908, 2.02, 14.676], [-15.79, 4.432, 15.097], [-13.567, 2.498, 14.606], [-11.304, 0.842, 14.752], [-15.266, 7.284, 14.916], [-10.274, 9.97, 14.63], [-13.95, -0.444, 15.075], [-11.856, -2.2, 14.739], [-12.537, 10.14, 16.929], [-10.382, 8.322, 16.93], [-8.283, 6.512, 17.082], [-6.183, 4.725, 17.004], [-12.911, 7.107, 16.942], [-10.86, 5.323, 16.944], [-8.723, 3.493, 17.001], [-15.488, 5.931, 17.072], [-13.39, 4.105, 16.932], [-11.253, 2.292, 16.928], [-9.118, 0.516, 16.992], [-15.938, 2.862, 17.016], [-13.796, 1.152, 16.997], [-11.638, -0.712, 16.987], [-12.739, 8.621, 19.182], [-10.614, 6.817, 19.182], [-8.488, 5.013, 19.182], [-12.314, 11.627, 19.182], [-13.164, 5.615, 19.182], [-11.039, 3.811, 19.182], [-8.913, 2.007, 19.182], [-15.715, 4.412, 19.182], [-13.589, 2.609, 19.182], [-11.464, 0.805, 19.182], [-15.29, 7.418, 19.182], [-10.188, 9.823, 19.182], [-14.015, -0.398, 19.182], [-11.889, -2.201, 19.182], [-12.527, 10.124, 21.405], [-10.401, 8.32, 21.405], [-8.275, 6.516, 21.405], [-6.15, 4.713, 21.405], [-12.952, 7.118, 21.405], [-10.826, 5.314, 21.405], [-8.7, 3.51, 21.405], [-15.502, 5.915, 21.405], [-13.377, 4.112, 21.405], [-11.251, 2.308, 21.405], [-9.126, 0.504, 21.405], [-15.928, 2.909, 21.405], [-13.802, 1.106, 21.405], [-11.676, -0.698, 21.405]]}, "notes_on_the_results": {"known_limit": "There is no Hubbard U, and no spin unless the metal is a magnet, so the oxide's metal ions at the cut face may be poorly described. ", "warnings": ["The ceramic's top, from which the height is taken, is at its highest O, and 0.24 Å above the bare face's. Of the atoms in its outer 1 Å, 3 of 4 O have risen by 0.19 to 0.25 Å. The rest have kept their heights within 0.1 Å."]}, "run_times": ["search of a film's placings with PET-MAD (128 atoms): 109 s on 16 vCPUs (AMD EPYC).", "r²SCAN+rVV10 relaxation of a slab, 5 runs (56 to 128 atoms): 57 to 490 s each on 16 vCPUs (AMD EPYC)."]}